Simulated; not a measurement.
{"step": "Al(N(CH3)2)* → Al* + N(CH3)2*", "face": "NiAl(110)", "about": "Part of a network of reactions for the thermal atomic layer deposition of NiAl on itself. The slab was cut from the crystal at rev-vdW-DF2's lattice (a = 2.881 Å), and is 6.2 Å thick, with its lowest 50% of atoms held and Al and Ni outermost. In rev-vdW-DF2 it had the lowest surface energy of 8 endings of 5 low-index faces that aren't polar, each in its smallest cell, at chemical potentials midway between those of the film's equilibria with its two neighbouring solids. In rev-vdW-DF2's tests of this slab with Cl, CO and an adatom, a finer k-mesh than the energies' moved an energy of adsorption by up to 0.02 eV (1.2%), a wider cell (where the site was the same) by 0.01 eV (1.1%), and more held layers by 0.04 eV (2.9%), where the percentages are of those energies' mean size.", "method": "Plane-wave PAW DFT in our DFT code. rev-vdW-DF2 made the structures and vibrations, from starts that learned potentials proposed, and r²SCAN+rVV10, optB88-vdW and RPBE are single points on those structures. optB88-vdW is close kin to rev-vdW-DF2, so their agreement shows little, and RPBE has no dispersion, so it binds large fragments too weakly. A star marks what is adsorbed. Each fragment is alone in its cell on a clean face, where a film that grows is crowded and rough. Energies are electronic, with no zero-point energy unless they say so. The slab is Al32Ni32, with its lowest 32 atoms held, in a cell of 0.94 nm² by 22.5 Å, with a dipole correction. Its k-mesh is 2×2 shifted for structures and 3×3 for energies, which are extrapolated from a Gaussian smearing of 0.2 eV. Each energy had a search for lower electronic states. rev-vdW-DF2's also tested for a magnet, and the other methods have spin only where it found one. Wavenumbers are with the slab held still, so by the reduced mass the stretch of a bond to one of its atoms is too low, by up to about half where that atom is much the lighter. Reactants and products are each at their lowest found, and apart, from runs that aren't among those timed here. Atoms count as bonded within 1.22 times the sum of their covalent radii plus 0.1 Å, and hollows of different stacking aren't told apart.", "search": "The learned potential PET-MAD began 18 scans and 40 guesses with the bonds half made, and refined the lowest, which it also tried at 24 other places. Another learned potential climbed from 32 copies of the lowest tops. DFT tried 2 of the lowest paths, and a lower one may exist. Moves between sites and conformers are taken to be faster than the step. One calculator jumped between all these structures, which is the likely cause of any warning on its trajectory's energy.", "known_errors": ["Against 15 barriers of small molecules on Ru, Rh, Ir and NiAl, derived from measurements (three are those of functionals that match molecular beams, one of them RPBE), the mean absolute error was 0.41 eV (46% of the mean size) in rev-vdW-DF2, 0.50 (55%) in r²SCAN+rVV10, 0.35 (39%) in optB88-vdW and 0.16 (18%) in RPBE. On average rev-vdW-DF2 put the 7 from the gas 0.56 eV (77%) too low, the 5 splittings on the surface 0.29 eV (31%) too low and the 3 recombinations 0.28 eV (22%) too high. In rev-vdW-DF2, 29 differences between them of over 0.2 eV (0.87 on average) were 58% off, and 86% had the right sign. So rev-vdW-DF2 missed our pass mark (0.2 eV and 25%, with differences under 50% off and 85% right in sign). RPBE met it. Trends between faces are barely tested. No measured case had a halogen, a precursor or a large ligand, or was on Mo or a silicide.", "In all 26 whole reactions that were checked against tabulated enthalpies (of metal halides, carbonyls and RuO₄), all four methods put the way from the gaseous precursor to the film too far uphill, by a mean 1.6 to 1.9 eV a molecule (47% to 57% of the mean size). Their spread doesn't show this error, and how it's shared among the steps is unknown.", "A random 162 steps were searched again on PET-MAD alone, about three times as hard and from another seed. In rev-vdW-DF2 its top was over 0.1 eV lower (about 14% of a typical barrier) in 24, and that much higher in 11. Only 10 of the lower ones were converged saddles that lead to the products, and those were at most 0.5 eV lower.", "As a test of the program alone, VASP made r²SCAN+rVV10 single points on the same structures for 1099 steps of smaller fragments without spin. Its barriers differed from our DFT code's by a mean 0.004 eV (0.6% of their mean size), and by at most 0.03."], "outcome": "The top is a saddle that was converged on DFT's forces, with a negative curvature along its mode. DFT relaxations from its two sides gave the structures before and after it. Those could stop at 0.05 eV/Å, so either may be a shelf and no true minimum.", "top_above_the_reactants_eV": {"rev-vdW-DF2": 1.24, "r²SCAN+rVV10": 1.51, "optB88-vdW": 1.19, "RPBE": 1.66, "range": "0.47 eV, 34% of their mean size (0.32 eV without RPBE)"}, "reaction_energy_eV": {"rev-vdW-DF2": 1.0, "r²SCAN+rVV10": 1.23, "optB88-vdW": 0.96, "RPBE": 1.53, "range": "0.57 eV, 48% of their mean size (0.27 eV without RPBE)", "signs": "agree"}, "rates": {"about": "By transition-state theory, at kT/h over the highest in free energy of the top and the two sides, with no tunnelling, diffusion or count of equivalent paths. Where two fragments meet, a constant is per site, and is to be multiplied by both coverages. The adsorbate's atoms vibrate harmonically on a rigid slab, with imaginary modes and those under 50 cm⁻¹ raised to that, which understates the entropy of what is loosely bound.", "°C": [200, 300, 400], "forward": {"rev-vdW-DF2_zero_point_change_to_the_top_eV": -0.04, "rev-vdW-DF2_prefactor_over_the_top_at_300_°C_per_s": "9.3e+11", "log10_rate_constant_per_s": {"rev-vdW-DF2": [-0.8, 1.5, 3.0], "r²SCAN+rVV10": [-3.6, -0.9, 1.0], "optB88-vdW": [-0.3, 1.9, 3.4], "RPBE": [-5.3, -2.3, -0.1], "range": [5.0, 4.2, 3.5], "range_without_RPBE": [3.3, 2.8, 2.4]}}, "backward": {"rev-vdW-DF2_zero_point_change_to_the_top_eV": -0.02, "rev-vdW-DF2_prefactor_over_the_top_at_300_°C_per_s": "1.0e+13", "log10_rate_constant_per_s": {"rev-vdW-DF2": [10.7, 11.1, 11.4], "r²SCAN+rVV10": [10.3, 10.8, 11.2], "optB88-vdW": [10.8, 11.2, 11.5], "RPBE": [11.8, 12.0, 12.2], "range": [1.5, 1.2, 1.0], "range_without_RPBE": [0.5, 0.4, 0.3]}}}, "in_rev-vdW-DF2": {"apart": {"Al(N(CH3)2)*": "Al to 2 Al and 2 Ni", "Al*": "Al to 2 Al and 2 Ni", "N(CH3)2*": "N to 2 Al"}, "along_the_path": {"before": {"eV_against_the_top_on_the_structures_mesh": -0.56, "parting_Al1–N6_Å": 1.99, "bonded": "Al to 3 Al and 2 Ni; N to 1 Al"}, "top": {"eV_against_the_top_on_the_structures_mesh": 0.0, "parting_Al1–N6_Å": 4.0, "bonded": "Al to 2 Al and 2 Ni; N to 1 Al"}, "after": {"eV_against_the_top_on_the_structures_mesh": -0.19, "parting_Al1–N6_Å": 4.66, "bonded": "Al to 2 Al and 2 Ni; N to 1 Al and 1 Ni"}}, "at_the_top": {"bonds_to_the_slab_Å": {"Al1–Ni(s)": [2.38, 2.4], "Al1–Al(s)": [2.83, 2.83], "N6–Al(s)": [1.86]}, "own_bonds_Å": {"C2–N6": 1.45, "N6–C7": 1.45}, "bader_charge_e": -0.01, "bader_charges_e": {"Al1": 0.67, "C2": 0.33, "N6": -1.31, "C7": 0.34}, "work_function_eV": {"clean": 4.89, "with_it": 4.37}, "d_band_centre_of_the_bonded_atoms_when_clean_eV": -1.53, "largest_move_of_a_slab_atom_Å": 0.29, "wavenumbers_cm-1": "20 67 95 129 131 140 216 227 235 256 307 492 931 1032 1058 1100 1142 1215 1378 1396 1400 1414 1426 1446 2841 2849 2884 2894 2928 2943", "structure_Å": "Al1 0.00 0.00 1.82; C2 3.59 2.34 2.93; H3 2.80 2.14 3.68; H4 4.51 2.62 3.49; H5 3.27 3.22 2.34; N6 3.81 1.19 2.08; C7 4.20 0.03 2.86; H8 3.42 -0.21 3.62; H9 4.33 -0.85 2.21; H10 5.15 0.21 3.40; Al(s) -1.74 1.21 -0.05; Al(s) 1.71 -1.25 -0.06; Ni(s) -0.84 -1.18 -0.09; Ni(s) 0.80 1.16 -0.11; Al(s) 3.29 1.14 0.29"}}, "doubts": ["Some of these results are doubtful; see the notes after them."], "notes_on_the_results": {"doubts": ["On a rigid slab the saddle has no imaginary mode, so its lowest one is left out of the rates."]}, "run_times": ["a search for a fragment's poses with the learned potential PET-MAD (74 atoms): 457 s on 16 vCPUs (AMD EPYC).", "a search for a step's saddles with the learned potential PET-MAD (74 atoms): 931 s on 16 vCPUs (AMD EPYC).", "rev-vdW-DF2 search for a saddle and its ends in our DFT code, with the learned potential PET-MAD choosing the steps (74 atoms): 569 s on 16 vCPUs (AMD EPYC).", "rev-vdW-DF2 relaxation of a slab in our DFT code (64 atoms): 23 s on 16 vCPUs (AMD EPYC).", "rev-vdW-DF2 single point on a slab in our DFT code, with a search for lower electronic states, 3 runs (64 to 74 atoms): 11 to 198 s each on 16 vCPUs (AMD EPYC).", "r²SCAN+rVV10 single point on a slab in our DFT code, with a search for lower electronic states, 2 runs (64 to 74 atoms): 71 to 141 s each on 16 vCPUs (AMD EPYC).", "optB88-vdW single point on a slab in our DFT code, with a search for lower electronic states, 2 runs (64 to 74 atoms): 18 to 41 s each on 16 vCPUs (AMD EPYC).", "RPBE single point on a slab in our DFT code, with a search for lower electronic states, 2 runs (64 to 74 atoms): 17 to 31 s each on 16 vCPUs (AMD EPYC).", "searches for saddles and their ends with a learned potential, and not DFT (74 atoms): 27 s on one shared H100.", "rev-vdW-DF2 force constants of an adsorbate by finite differences in our DFT code, 2 runs (74 atoms): 338 to 416 s each on 16 vCPUs (AMD EPYC)."]}